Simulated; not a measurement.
{"material": "amorphous SiO₂/largely crystalline HfO₂ with an oxide layer of 75% Sn and 25% Mo", "family": "dipole layers between amorphous silica and largely crystalline hafnia", "design": {"dopant": "Sn", "codopant": "Mo", "share": 25}, "added_cations_1e14_per_cm2": {"Mo": 1.81, "Sn": 5.44}, "method": "Learned potentials made this structure. NEP89 quenched the two films, and PET-MAD relaxed them, and then, with every mass set to 25 u, melted the middle of the stack at 5000 K, held it at 3200 K for 4.5 ps, cooled it to 1400 K in 9 ps and then to 100 K, and relaxed it. r²SCAN at 500 eV (PAW, Γ point, dipole correction) then relaxed it for up to 12 steps, towards 0.12 eV/Å. Atoms tagged 0 stayed where the potentials put them, and those tagged 2 moved as one body. The undoped stacks' and crystalline oxides' values were calculated beforehand in the DFT code, with the same PAW files. A threshold shift is the vacuum step of a blank, which is the same stack with a layer of HfO₂, less this stack's.", "check_against_measurements": "This method missed its check: for six elements, differences between mean shifts were 0.32 V off, where 0.25 was allowed and predicting no change gives 0.44. That supports a large change's direction, and not its size. The other quantities are unchecked. No measured shift was compared for Mo. No measured shift was compared for Sn.", "limits": "There is no silicon channel, gate metal or fixed charge, and the layer was put at the interface by hand. The potentials have no explicit long-range electrostatics. PET-MAD's energies favour large dipoles more than r²SCAN's do, so it probably exaggerates differences between layers. The slab's free faces can set its gap. The melt's height is fixed by an assumed volume for each oxide, which the added thickness mostly repeats.", "note": "This is one small glass. Its step scatters from glass to glass by 0.6 to 1.2 V, depending on the layer, so only the mean of many is a prediction. A state's shares are as the DFT code divides it among the atoms, and another division would give other shares.", "zero_of_the_shifts": "The blank only adds HfO₂ to HfO₂, which should shift nothing, yet its vacuum step lies 0.26 ± 0.05 V from that of the stack with no layer, for an unknown cause. So the zero of these shifts is unsure by about that much, and those from the blank were mostly more negative than the measured ones. This layer's mean shift is negative from the blank and positive from the stack with no layer, so the calculation doesn't show which way it moves a threshold.", "threshold_shift_of_all_cells_V": {"mean": -0.128, "standard_error": 0.074, "cells": 120, "mean_from_the_stack_with_no_layer": 0.146}, "r2SCAN": {"vacuum_step_hafnia_less_silica_eV": -0.693, "slab_gap_eV": 2.326, "highest_filled_state_shares": {"O": 0.96, "Si": 0.0, "Hf": 0.04, "Sn": 0.0, "Mo": 0.0}, "lowest_empty_state_shares": {"O": 0.41, "Si": 0.01, "Hf": 0.03, "Sn": 0.07, "Mo": 0.48}, "threshold_shift_V": -0.574, "largest_force_left_eV_per_angstrom": 0.066, "dopants": {"Mo": {"effective_coordination_number": 4.28, "oxygen_bond_angstrom": 1.808, "share_of_its_oxygens_on_Si": 0.2, "share_of_its_oxygens_on_Hf": 0.3}, "Sn": {"effective_coordination_number": 5.11, "oxygen_bond_angstrom": 2.041, "share_of_its_oxygens_on_Si": 0.36, "share_of_its_oxygens_on_Hf": 0.54}}, "Si_O_Si_bridges": 42, "oxygens_on_one_Si": 12, "O_O_bonds": 0}, "structure_from_the_learned_potentials": {"cell_angstrom": [10.5, 10.5, 29.0], "elements": "O O Si O O O O O O Si Si O Si Si Si O O O Si O O O Si O O O Si Si O O Si O O O Si O Si O O Si O O O O O Si O Si O Si Si O O Si Si Si O O O O O Si O O O O Si Si O O O O Hf O O Hf Hf O O Hf O O O Hf O O O O O O O O O Hf O O O Hf Hf O O Hf O Hf O O Hf O Hf O Hf O O O Hf O Hf Hf O O O O O Hf Hf O Hf Hf Hf Hf O O O O O O Hf O O O O Hf O O Sn Sn O O O Sn Sn O O O O O O Sn O Mo O O O O O O O Mo O Sn", "tags": "01111011100000101111101111100001011011100010001001100011011011101101010121122121111122211211222211222111122221212111122222112112111111221122222211111111111111111111111111", "positions_angstrom": [[4.499, 5.243, 7.872], [1.756, 3.048, 9.843], [6.167, 4.511, 11.552], [6.846, 7.68, 13.363], [2.836, 7.991, 11.55], [5.368, 9.921, 7.702], [7.599, 4.662, 12.406], [9.56, 0.071, 9.818], [9.481, 5.343, 10.68], [0.792, 3.009, 8.523], [7.914, 2.068, 6.248], [8.447, 5.785, 8.382], [2.76, 0.124, 5.508], [0.438, 2.083, 5.738], [8.67, 6.47, 9.818], [2.792, 8.955, 5.094], [1.959, 4.767, 12.267], [9.424, 7.889, 9.59], [2.148, 5.23, 13.856], [7.383, 6.9, 10.759], [0.37, 8.999, 11.409], [0.823, 3.657, 5.353], [4.082, 8.266, 10.558], [5.894, 1.083, 9.688], [8.145, 9.203, 11.545], [7.961, 1.846, 10.978], [9.996, 2.235, 13.372], [3.788, 9.513, 7.895], [1.086, 4.467, 7.804], [6.609, 2.054, 5.243], [2.963, 7.455, 5.925], [4.463, 6.979, 9.706], [4.731, 3.863, 5.618], [5.764, 2.964, 11.636], [4.667, 5.423, 9.441], [4.02, 1.155, 5.089], [2.552, 3.724, 11.115], [1.14, 8.252, 13.711], [5.464, 8.628, 11.341], [8.201, 5.135, 6.925], [9.337, 1.757, 5.495], [6.716, 5.608, 6.356], [0.72, 1.783, 14.319], [8.079, 3.522, 6.952], [2.84, 0.066, 7.127], [6.01, 0.874, 8.118], [6.119, 4.876, 9.971], [5.057, 2.26, 5.776], [9.622, 5.495, 6.154], [9.478, 1.554, 10.483], [6.404, 1.572, 11.138], [3.342, 8.028, 7.402], [1.396, 0.926, 5.048], [5.08, 5.308, 6.343], [1.679, 8.86, 12.309], [9.222, 5.065, 12.258], [7.493, 1.018, 7.439], [0.775, 5.452, 14.691], [5.28, 5.427, 12.544], [1.676, 6.366, 5.942], [3.635, 4.596, 10.319], [6.948, 8.116, 11.757], [9.893, 2.644, 9.353], [4.261, 6.503, 5.545], [3.619, 9.458, 9.529], [9.973, 3.815, 12.905], [0.707, 5.04, 6.292], [9.501, 9.16, 10.606], [0.707, 1.94, 7.32], [10.262, 1.519, 11.907], [5.08, 1.998, 7.389], [5.749, 0.56, 12.232], [9.165, 4.671, 22.413], [5.708, 10.017, 20.288], [2.344, 2.551, 16.651], [3.913, 2.084, 23.519], [7.413, 2.085, 23.521], [3.532, 2.719, 19.357], [5.662, 6.033, 23.894], [9.769, 6.706, 14.927], [4.901, 2.533, 17.03], [0.679, 8.009, 18.98], [2.174, 10.43, 20.219], [9.593, 8.705, 17.556], [0.409, 8.807, 22.137], [9.166, 3.228, 23.943], [3.913, 8.806, 22.134], [3.107, 7.733, 17.052], [0.553, 10.416, 18.094], [3.917, 6.085, 21.935], [7.528, 9.394, 18.43], [4.454, 9.013, 14.291], [7.408, 8.805, 22.136], [9.158, 9.919, 22.42], [7.411, 6.086, 21.935], [9.159, 0.785, 23.893], [3.929, 4.855, 18.048], [0.169, 6.14, 19.634], [5.661, 9.923, 22.423], [7.418, 3.556, 22.127], [2.162, 3.226, 23.937], [0.277, 0.847, 19.886], [5.512, 3.902, 14.948], [5.62, 3.539, 18.689], [9.347, 4.74, 20.189], [0.414, 6.087, 21.934], [5.666, 4.673, 22.412], [5.662, 0.788, 23.9], [0.41, 7.33, 23.523], [9.225, 10.072, 20.298], [3.912, 7.331, 23.523], [0.763, 2.614, 19.119], [9.157, 8.474, 23.948], [5.473, 4.774, 20.268], [7.38, 6.332, 17.241], [9.615, 10.296, 16.073], [9.322, 3.479, 18.489], [0.412, 2.083, 23.517], [2.161, 6.031, 23.89], [3.916, 3.555, 22.125], [2.162, 0.784, 23.89], [0.409, 0.836, 21.934], [7.385, 1.575, 17.673], [7.514, 0.592, 19.61], [7.408, 7.33, 23.524], [5.873, 6.836, 18.534], [5.494, 8.806, 18.64], [2.161, 9.918, 22.418], [2.302, 9.112, 18.235], [4.037, 6.086, 19.706], [9.374, 6.48, 13.001], [8.975, 2.012, 19.779], [2.126, 5.255, 20.038], [8.319, 7.871, 16.108], [3.919, 0.836, 21.936], [2.161, 8.474, 23.946], [4.058, 0.943, 19.896], [5.613, 9.062, 16.661], [7.409, 0.836, 21.937], [0.414, 3.556, 22.123], [5.658, 8.477, 23.952], [2.165, 4.67, 22.412], [9.162, 6.033, 23.892], [5.664, 3.23, 23.938], [2.172, 3.784, 18.315], [3.884, 0.902, 12.691], [3.099, 6.485, 14.227], [8.152, 5.424, 15.347], [6.981, 10.267, 14.848], [8.232, 1.196, 15.917], [6.472, 5.608, 14.15], [5.927, 6.819, 15.634], [8.557, 1.952, 14.108], [5.919, 1.963, 19.83], [8.983, 6.833, 18.368], [2.917, 3.933, 14.54], [4.021, 10.291, 18.281], [0.845, 1.063, 16.19], [0.432, 4.889, 18.027], [6.037, 8.762, 14.999], [9.813, 2.382, 16.783], [3.712, 8.03, 19.523], [7.407, 4.38, 17.967], [2.355, 10.289, 12.63], [2.151, 9.995, 16.152], [3.127, 2.488, 11.945], [4.165, 1.383, 14.614], [4.101, 2.922, 15.493], [0.407, 7.818, 16.232], [2.38, 8.088, 15.273]]}, "structure_after_r2SCAN": {"cell_angstrom": [10.5, 10.5, 29.0], "elements": "O O Si O O O O O O Si Si O Si Si Si O O O Si O O O Si O O O Si Si O O Si O O O Si O Si O O Si O O O O O Si O Si O Si Si O O Si Si Si O O O O O Si O O O O Si Si O O O O Hf O O Hf Hf O O Hf O O O Hf O O O O O O O O O Hf O O O Hf Hf O O Hf O Hf O O Hf O Hf O Hf O O O Hf O Hf Hf O O O O O Hf Hf O Hf Hf Hf Hf O O O O O O Hf O O O O Hf O O Sn Sn O O O Sn Sn O O O O O O Sn O Mo O O O O O O O Mo O Sn", "tags": "01111011100000101111101111100001011011100010001001100011011011101101010121122121111122211211222211222111122221212111122222112112111111221122222211111111111111111111111111", "positions_angstrom": [[4.499, 5.243, 7.872], [1.792, 2.971, 9.818], [6.342, 4.541, 11.5], [7.033, 7.79, 13.161], [2.878, 8.024, 11.555], [5.368, 9.921, 7.702], [7.824, 4.709, 12.266], [9.722, 0.141, 9.671], [9.699, 5.434, 10.54], [0.792, 3.009, 8.523], [7.914, 2.068, 6.248], [8.447, 5.785, 8.382], [2.76, 0.124, 5.508], [0.438, 2.083, 5.738], [8.817, 6.533, 9.728], [2.792, 8.955, 5.094], [2.23, 4.662, 12.197], [9.553, 7.949, 9.428], [2.439, 5.258, 13.731], [7.522, 6.944, 10.642], [0.413, 9.041, 11.329], [0.823, 3.657, 5.353], [4.098, 8.228, 10.521], [5.909, 1.13, 9.677], [8.205, 9.302, 11.296], [8.045, 1.785, 10.93], [10.26, 2.314, 13.237], [3.788, 9.513, 7.895], [1.086, 4.467, 7.804], [6.609, 2.054, 5.243], [2.963, 7.455, 5.925], [4.381, 6.864, 9.768], [4.731, 3.863, 5.618], [5.936, 3.004, 11.654], [4.727, 5.346, 9.439], [4.02, 1.155, 5.089], [2.712, 3.532, 11.072], [1.156, 8.208, 13.651], [5.536, 8.634, 11.169], [8.201, 5.135, 6.925], [9.337, 1.757, 5.495], [6.716, 5.608, 6.356], [1.024, 1.91, 14.155], [8.079, 3.522, 6.952], [2.84, 0.066, 7.127], [6.01, 0.874, 8.118], [6.226, 4.902, 9.921], [5.057, 2.26, 5.776], [9.622, 5.495, 6.154], [9.554, 1.579, 10.418], [6.48, 1.59, 11.115], [3.342, 8.028, 7.402], [1.396, 0.926, 5.048], [5.08, 5.308, 6.343], [1.688, 8.874, 12.261], [9.438, 5.12, 12.106], [7.493, 1.018, 7.439], [1.048, 5.453, 14.54], [5.52, 5.512, 12.492], [1.676, 6.366, 5.942], [3.818, 4.338, 10.241], [7.045, 8.192, 11.56], [9.882, 2.735, 9.33], [4.261, 6.503, 5.545], [3.608, 9.424, 9.516], [10.21, 3.869, 12.715], [0.707, 5.04, 6.292], [9.603, 9.227, 10.434], [0.707, 1.94, 7.32], [10.405, 1.528, 11.8], [5.08, 1.998, 7.389], [5.882, 0.537, 12.18], [9.738, 4.753, 22.195], [6.243, 10.081, 20.05], [2.776, 2.626, 16.51], [4.487, 2.166, 23.3], [7.987, 2.167, 23.302], [4.067, 2.812, 19.199], [6.236, 6.115, 23.675], [10.182, 6.862, 14.704], [5.352, 2.592, 16.88], [1.211, 8.107, 18.83], [2.716, 10.516, 20.01], [10.068, 8.772, 17.468], [0.983, 8.889, 21.919], [9.739, 3.31, 23.724], [4.486, 8.888, 21.916], [3.591, 7.865, 16.819], [1.087, 10.514, 17.889], [4.491, 6.167, 21.716], [8.058, 9.404, 18.227], [4.71, 9.296, 14.014], [7.981, 8.887, 21.917], [9.731, 10.001, 22.202], [7.985, 6.168, 21.716], [9.732, 0.867, 23.674], [4.46, 4.933, 17.833], [0.734, 6.242, 19.474], [6.234, 10.005, 22.205], [7.991, 3.638, 21.908], [2.736, 3.308, 23.718], [0.812, 0.94, 19.68], [5.915, 4.059, 14.861], [6.176, 3.585, 18.488], [9.916, 4.823, 20.007], [0.987, 6.169, 21.715], [6.239, 4.755, 22.193], [6.235, 0.87, 23.681], [0.983, 7.412, 23.305], [9.777, 10.14, 20.057], [4.485, 7.413, 23.305], [1.295, 2.72, 18.959], [9.731, 8.556, 23.729], [6.047, 4.865, 20.032], [7.914, 6.398, 17.075], [10.049, 10.34, 15.93], [9.896, 3.624, 18.311], [0.985, 2.165, 23.299], [2.734, 6.113, 23.671], [4.489, 3.637, 21.906], [2.735, 0.866, 23.672], [0.983, 0.918, 21.715], [7.685, 1.483, 17.465], [8.038, 0.647, 19.402], [7.981, 7.412, 23.306], [6.386, 6.937, 18.3], [5.999, 8.906, 18.381], [2.734, 10.0, 22.2], [2.818, 9.211, 18.05], [4.607, 6.17, 19.492], [9.589, 6.538, 12.832], [9.489, 2.07, 19.478], [2.694, 5.337, 19.855], [8.845, 7.911, 16.008], [4.492, 0.918, 21.718], [2.734, 8.556, 23.728], [4.6, 1.029, 19.693], [5.986, 9.296, 16.411], [7.982, 0.918, 21.718], [0.987, 3.638, 21.904], [6.232, 8.559, 23.734], [2.738, 4.752, 22.193], [9.735, 6.115, 23.673], [6.237, 3.312, 23.72], [2.716, 3.875, 18.166], [4.025, 0.702, 12.753], [3.306, 6.611, 14.011], [8.488, 5.548, 15.154], [7.435, 10.258, 14.566], [8.629, 1.204, 15.774], [6.791, 5.727, 14.026], [6.322, 7.046, 15.455], [8.848, 2.05, 14.017], [6.459, 2.045, 19.662], [9.505, 6.871, 18.246], [3.317, 4.077, 14.459], [4.512, 10.396, 18.071], [1.249, 1.158, 16.004], [1.002, 4.991, 17.851], [6.302, 8.921, 14.744], [10.209, 2.423, 16.634], [4.248, 8.115, 19.291], [7.963, 4.422, 17.773], [2.362, 10.263, 12.72], [2.561, 10.1, 15.882], [3.284, 2.251, 11.837], [4.537, 1.521, 14.498], [4.504, 3.041, 15.387], [0.871, 7.832, 16.142], [2.652, 8.168, 15.121]]}, "run_times": ["melt and quench of 2 cells with the learned potential PET-MAD, 64 runs (170 atoms): 3,435 to 5,877 s each on 4 vCPUs (AMD EPYC, Intel Xeon).", "r²SCAN relaxation, 128 runs (170 atoms): 149 to 1,060 s each on 16 vCPUs (AMD EPYC, Intel Xeon).", "HSE06 single point, 3 runs (170 atoms): 478 to 799 s each on 16 vCPUs (AMD EPYC, Intel Xeon)."]}